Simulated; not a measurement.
{"formula": "BeAl2O4", "space_group": "Pnma", "property": "the elastic constants, and the bulk, shear and Young's moduli", "method": {"name": "small strains, starting from the crystal as relaxed in r²SCAN", "program": "our DFT code", "run_in": "r²SCAN", "as_run": ["Our DFT code strained the relaxed crystal, in r²SCAN."], "in_general": "The cell is strained slightly along each independent direction, its atoms are relaxed, and the elastic constants are read from the stresses, in the ground state's own method and magnetic order. The moduli are Hill's means for a dense polycrystal at 0 K. They say how a perfect crystal gives at first, and nothing of when it yields or breaks. Our DFT code, VASP or ABINIT gives the forces and stresses, and our own scripts fit the constants to them. Outside our DFT code they also relax the atoms, and they correct VASP's stress for its cutoff."}, "notes": ["Our DFT code strained the relaxed crystal, in r²SCAN."], "values": {"bulk_modulus_in_GPa": 236, "shear_modulus_in_GPa": 164, "Young's_modulus_in_GPa": 399}, "structure": {"cell": {"a": 9.403, "b": 5.473, "c": 4.422}, "sites": [["Be", "4c", 0.0925, 0.25, 0.4328], ["Al", "4a", 0, 0, 0], ["Al", "4c", 0.2726, 0.25, 0.9949], ["O", "4c", 0.0903, 0.25, 0.7868], ["O", "4c", 0.4333, 0.25, 0.241], ["O", "8d", 0.1632, 0.0157, 0.2568]], "relaxed_in": "r²SCAN", "starting_structure": "a measured one from the Crystallography Open Database"}, "notes_on_the_results": {"notes": ["Elastic constants in GPa (atoms relaxed under strains of about 1%, x along a and y in the plane of a and b): C₁₁ = 446, C₁₂ = 126, C₁₃ = 109, C₂₂ = 472, C₂₃ = 103, C₃₃ = 533, C₄₄ = 149, C₅₅ = 155, C₆₆ = 148.", "A polycrystal, by Hill's mean: bulk modulus 236 GPa, shear modulus 164 GPa, Young's modulus 399 GPa, Poisson's ratio 0.22."]}, "run_times": {"this_calculation": ["Our DFT code, r²SCAN relaxation in a fixed cell for the elastic constants, 6 runs (28 atoms, 80 k-points): from 44 s (5 steps) to 81 s (6 steps) on 16 vCPUs (Intel Xeon), summing to 5.8 min."]}}